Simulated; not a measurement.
{"formula": "Ca2MgCu3", "space_group": "R-3m", "property": "orbital make-up of the electronic states", "method": {"name": "r²SCAN, with Löwdin's projections of the states", "program": "our DFT code", "known_error": "In our tests on 61 crystals, our DFT code and VASP agreed within 0.05 eV on a centre and 1 point on a share nine times in ten, but another choice of orbitals often changes a share by 10 to 60% of itself, and typically moves a centre by 0.1 eV, or by 0.3 for an early metal's d and 0.7 for a metal's p."}, "notes": ["Our DFT code projects the states on free atoms' orbitals, made orthogonal by Löwdin's method, and our own script averages over energy, so counts and shares are approximate.", "A shell's centre is the mean energy of the middle 80% of its filled states, over all its element's atoms, and its marks are the means around their 10% and 90% points. Its count includes its share of the bonds, so a formally empty shell has one too.", "Energies are from the Fermi level, and states are counted down to −12 eV. A shell may have gaps between its marks, so its centre is a mean and needn't be a level. Weight in a distant band can pull a mark far out, and the centre too.", "Densities of states are of both spins, and are converged to about 5%, except beside narrow peaks and in dips. Those at the Fermi level are averaged over about 0.1 eV, so beside a steep edge they take in its tail.", "The empty d shell of Ca is projected on for the shares, and not for the counts.", "The d shell of Ca is wide enough to take in part of the neighbours' states, so its weight at the Fermi level can be too high."], "caution": "Some of these results are doubtful; see the notes after them.", "structure": {"cell": {"a": 5.534, "c": 13.126}, "sites": [["Ca", "6c", 0, 0, 0.3767], ["Mg", "3a", 0, 0, 0], ["Cu", "9d", 0.5, 0, 0.5]], "relaxed_in": "r²SCAN", "starting_structure": "a calculated one from the Alexandria database"}, "values": {"filled_shells": {"Cu 3d": {"electrons_per_atom": 9.8, "centre_eV": -2.95, "lower_mark_eV": -3.5, "upper_mark_eV": -2.3}}, "states_at_the_fermi_level_per_eV_per_atom": 0.49, "mean_states_per_eV_per_atom_in_ranges_from_the_fermi_level": {"−1.5 to 0 eV": 0.42, "−0.3 to 0 eV": 0.39, "0 to 0.3 eV": 0.67, "0 to 1.5 eV": 0.57}, "shares_at_the_fermi_level_percent": {"Ca 3d": 41, "Cu 3d": 7, "the rest": 52}, "states_at_the_fermi_level_per_eV_per_atom_of_its_element": {"Ca 3d": 0.61, "Cu 3d": 0.07}}, "ground_state": {"method": "r²SCAN", "program": "our DFT code", "energy_above_hull_meV_per_atom": 93, "magnetic_order": "none"}, "notes_on_the_results": {"notes": ["Within 1.5 eV of the Fermi level the density of states, per eV and atom and averaged over about 0.1 eV, is highest (0.70) at +0.20 eV. Within 1.5 eV of the Fermi level it is lowest (0.35) at the lower end of that range.", "The rest of the states lies in shells that aren't named, such as most elements' outer s, or in no orbital, as between the atoms. At the Fermi level it is so large that the named shells are a poor description. Most metals' empty p shells aren't projected on, so their neighbours' counts and shares take in part of that weight."]}, "run_times": {"this_property": ["Our DFT code, r²SCAN single point with density of states, 2 runs (6 atoms, 8×8×8 k-mesh, 15×15×15 k-mesh for the density of states): 15 s each on 16 vCPUs (AMD EPYC).", "Of these, the runs added for the analysis of the shells (methods run: r²SCAN) used 4.0 vCPU-minutes.", "Of these, the runs added for the analysis of the Fermi level (methods run: r²SCAN) used 4.0 vCPU-minutes.", "A calculation may also rest on runs that weren't added for it."]}}